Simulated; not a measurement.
{"defect": "a dangling bond on O, backed by two Hf", "passivant": "H", "place": "1.4 Å into the amorphous HfO₂ from interface 2, monolayer MoS₂ over amorphous HfO₂", "stack": "amorphous HfO₂ on monolayer MoS₂", "series": ["one dangling bond's passivants (at H198, a dangling bond on O, backed by two Hf) in a stack of amorphous HfO₂ on monolayer MoS₂, by the passivant", "H on the dangling bonds in a stack of amorphous HfO₂ on monolayer MoS₂", "H, at the dangling bond that H198 leaves in a stack of amorphous HfO₂ on monolayer MoS₂, and in stacks of the same bonding, by the sheet's metal"], "model": "The clean cell has 198 atoms and is 12.7 × 11.0 Å in the plane. It repeats 6 Å of monolayer MoS₂ and 13 Å of amorphous HfO₂, with no vacuum. The periodic stack alternates unstrained monolayer MoS₂ with amorphous HfO₂, whose outermost O atoms are 11 Å apart, across van der Waals gaps. One S atom has a weak bond of 2.9 Å to an exposed Hf. The oxide's faces have 2.9 hydroxyl groups per nm². The oxide was melted and quenched alone, between flat walls, on the learned potential NEP89, and then annealed on the learned potential PET-MAD, while a restraint kept the film from polarising along the normal. This one was chosen from 8 that r²SCAN+rVV10 relaxed, by their energies, gaps, built-in fields and odd coordinations. r²SCAN+rVV10 aged it by keeping whichever of 252 local disturbances lowered it without ordering the glass further, and relaxed its atoms and its period. It is one model of many possible local structures.", "method": "Plane-wave PAW DFT in our DFT code, with waves that fade out about a cutoff of 510 eV and end at 561, the one k-point (¼, ¼, ¼) and 0.01 eV of Gaussian smearing. The meta-GGA r²SCAN and the screened hybrid HSE06 each relaxed all the atoms, at a fixed lattice. In this stack r²SCAN has rVV10 and HSE06 has D3(BJ), and the others have no dispersion. In the model that corrects for periodic images, the sheet has its bulk crystal's permittivities over one layer's spacing, and a further 0.6 Å of vacuum, with smoothed edges, parts it from the insulator on each side. That width was fitted to the far atoms' potentials in 58 charged states of such stacks with glasses, and in five with h-BN. The learned potential PET-MAD, which knows no charge, relaxed 9 starts of the bare defect and 13 with the passivant, and proposed their forms. Rough neutral single points, and then the relaxed states' orbitals, suggested which charges could be stable with the Fermi level between about -0.9 and 3.7 eV on HSE06's scale below. No charge past ±4 was tried, nor past ±2 in a cell that differs from the clean one only by an O atom or an added H. r²SCAN relaxed the likeliest forms, and any that were built by rule, with the charge +1, 0 or −1 when bare and 0 with the passivant. In each charge that the passivated one held, it also relaxed any new form among the lowest two that another learned potential found from those forms and 32 or more distortions. HSE06 relaxed the lowest of them, and further starts. Each charge's lowest state was then solved again with a free spin and a search for lower electronic states. A charge counts only if it stays at the defect, and its periodic images are removed by this study's own solution of Komsa and Pasquarello's model for layered dielectrics. The single points are only of the charges that HSE06 holds. So small a cell can't show a shallow level. A layer's band edges are calculated apart, in the same functional on a k-mesh, and lined up by the potential at its inner atoms. They are the bulk material's, and lack a thin layer's confinement, though a monolayer's are those of the lone sheet. A crystal's have r²SCAN's shift from spin–orbit coupling, which nothing else has, and a glass's lie in the tails of its bands. No energy has vibrations or temperature.", "known_errors": "Against 10 measured activation energies of H₂'s reaction with dangling bonds and of the H's loss, with zero-point terms, HSE06 was 0.35 eV off on average (16% of their size). That missed our marks, but beat predicting no change between like cases. The others' mean misses were: HISS 0.36 eV (17%), r²SCAN 0.39 eV (18%). At the Si and Ge of a channel, its barriers counted from H₂ in the gas were on average 0.33 eV too low (21%), and its energies to free an H atom 0.48 eV too high (18%). Some of the measured barriers count from H₂ dissolved in the oxide, which could move that first error by 0.1 eV (6%) either way. Those are all in Si, SiGe, SiC or SiO₂, and no other material's, passivant's or step's energy was checked. r²SCAN's anharmonic X–H stretches were on average 2.6% from 12 measured ones, some of them on free surfaces. That failed our check, as it did no better between like cases than predicting no change. Against 10 measured levels of dangling bonds at Si and SiC under SiO₂, HSE06 was 0.58 eV off on average (28% of the gap). That failed our check, as it did no better between like cases than predicting no change. On Si its +1/0 levels were on average 0.31 eV too low (28%), and its 0/−1 levels 0.13 eV too high (12%). On SiC those of a C adatom over a second-layer C, which may not be the measured centre, were 2.01 eV too high (62%). Against 46 measured levels of main-group defects in bulk crystals, placed in the middle of such stacks' channels, HSE06 gave a value for 43, and was 0.13 eV off on average (7% of the gap). That missed our marks, but beat predicting no change between like cases. Against 24 measured levels of transition metals placed likewise, HSE06 was 0.18 eV off on average (13% of the gap). That passed our check. Against 9 measured levels in insulators, which are less surely assigned, HSE06 gave a value for 7, and was 0.54 eV off on average (8% of the insulator's calculated gap), mostly too low. That missed our marks, but beat predicting no change between like cases. Against 36 measured valence offsets at insulators, HSE06 was 0.73 eV off on average (36% of their size), mostly too low. That missed our marks, but beat predicting no change between like cases. HSE06's isotropic hyperfine couplings were a median of 22% from 9 measured ones. That missed our marks, but beat predicting no change between like cases. A 4×4 k-mesh moved r²SCAN's formation energies of seven defects by up to 0.03 eV (about 1%) in a stack on Si that is 12 Å wide, and a Si vacancy's by 0.18 eV (about 5%) in one of 11 Å. The search for forms had one round unless the method says two, and it can miss a lower one, above all in a glass. After one round, a harder search put some charge over 0.1 eV lower in r²SCAN in 18 of 70 random defects, by 0.55 eV on average (19% of those formation energies) and up to 1.3. After two, a third round did so in 8 of 50 others, by 0.47 eV on average (23% of those formation energies) and up to 1.0. A state with fewer than two unpaired electrons had our DFT code's light search for lower electronic states, and its standard one lowered none of 180 such states. In 139 defects, VASP's r²SCAN levels on the same structures differed by 0.02 eV on average (0.8% of the first layer's HSE06 gap). In 73 cases drawn at random, a wider search from another seed found a passivated form over 0.1 eV lower in r²SCAN for 21, by up to 3.44 eV (74% of its binding energy). In 69 cases, VASP's r²SCAN binding energy on the same structures differed by 0.03 eV on average (0.5%).", "notes": ["The passivated site is the clean stack's own, which was built round this H.", "In each charge the search preferred forms in which the passivant stays as a cap on that atom. One with other bonds can be lower.", "The lone interstitial: In HSE06's charge +1 it brings the new bond O119–H199.", "Bare: The defect may have further levels in its own layer's wider gap, since a charge whose orbital lies in the bands of monolayer MoS₂ can't be kept on it here.", "With the passivant: No other charge was run, as no form had an orbital at the defect that could take one in that range. This cell can't show a shallow level.", "With the passivant: The defect may have further levels in its own layer's wider gap, since a charge whose orbital lies in the bands of monolayer MoS₂ can't be kept on it here."], "conventions": "Edges, levels and orbitals count from each functional's own valence edge of monolayer MoS₂, where that layer comes nearest to the bare defect, though a lone interstitial inside that layer counts from the edge at its own place. A built-in field makes that edge vary with depth, which moves any energy that changes the charge. A binding energy is what it takes to remove the passivant, and a reaction energy is negative where passivation gives energy off. An energy at an edge or at mid-gap has the Fermi level there in monolayer MoS₂, and each defect in its lowest held charge. Atoms keep their numbers in the clean stack, added ones follow those, and z runs across the layers. Each near atom is at its periodic image nearest the defect, so a bond may cross the cell's edge. An IAO charge is an atom's charge in our DFT code's intrinsic atomic orbitals.", "band_edges_eV": {"HSE06": {"monolayer MoS₂": {"valence": 0.0, "conduction": 2.12}, "amorphous HfO₂": {"valence": -0.9, "conduction": 4.65}}, "HISS": {"monolayer MoS₂": {"valence": 0.0, "conduction": 2.14}, "amorphous HfO₂": {"valence": -1.32, "conduction": 5.03}}, "TASK": {"monolayer MoS₂": {"valence": 0.0, "conduction": 1.76}, "amorphous HfO₂": {"valence": -0.41, "conduction": 4.91}}, "r²SCAN": {"monolayer MoS₂": {"valence": 0.0, "conduction": 1.73}, "amorphous HfO₂": {"valence": -0.49, "conduction": 3.92}}}, "binding_energy_eV": {"against a free H atom": {"with both in charge 0": {"HSE06": 5.39, "HISS": 5.39, "r²SCAN": 5.25}, "at the valence edge": {"HSE06": 5.08, "HISS": 5.06, "r²SCAN": 5.25}, "at mid-gap": {"HSE06": 4.69, "HISS": 4.84, "r²SCAN": 4.45}, "at the conduction edge": {"HSE06": 3.63, "HISS": 3.77, "r²SCAN": 3.59}}, "against interstitial H, as found at one place 5.4 Å into the amorphous HfO₂": {"at the valence edge, where HSE06 gives that the charge +1": {"HSE06": 0.13, "r²SCAN": 0.73}, "at mid-gap, where HSE06 gives that the charge +1": {"HSE06": 0.8, "r²SCAN": 0.8}, "at the conduction edge, where HSE06 gives that the charge +1": {"HSE06": 0.8, "r²SCAN": 0.8}}}, "reaction_energy_at_mid-gap_eV": {"exchanging atoms with H₂ molecules": {"HSE06": -2.42, "HISS": -2.58, "r²SCAN": -2.12}}, "effect on the gap of monolayer MoS₂": {"bare, it has a deep level in the gap; with the passivant, it is neutral across the gap": ["HSE06", "HISS", "r²SCAN"]}, "lowest_held_charges_as_the_Fermi_level_rises_through_that_gap": {"bare": {"HSE06": ["+1", "0", "−1"], "HISS": ["+1", "0", "−1"], "TASK": ["0", "−1"], "r²SCAN": ["0", "−1"]}, "passivated": {"HSE06": ["0"], "HISS": ["0"], "r²SCAN": ["0"]}}, "charge_transition_levels_eV": {"bare": {"+1/0": {"HSE06": 0.31, "HISS": 0.33, "TASK": -0.37, "r²SCAN": -0.27}, "0/−1": {"HSE06": 0.36, "HISS": 0.52, "TASK": 0.03, "r²SCAN": 0.06}}, "passivated": "No deep level was found."}, "agreement_of_the_functionals": {"spread_of_the_binding_energy_at_mid-gap": "0.39 eV, or 8% of HSE06's binding energy", "all_give_the_reaction_with_the_elements_one_sign": true, "all_give_one_effect_on_the_gap": true}, "bare_at_mid-gap_in_HSE06": [{"charge": "−1", "net_spin_moment_mu_B": 0, "atoms": [{"atom": "O97", "bonds_angstrom": {"Hf81": 1.97, "Hf78": 1.99}, "bond_angles_degrees": [116.7], "iao_charge": -0.78, "iao_charge_in_the_clean_stack": -0.79}], "largest_move_of_a_host_atom_angstrom": {"within 5 Å": 0.26, "beyond": 0.15}, "localised_orbitals": [{"eV": -0.5, "spin": "both", "filling": 1.0, "share_on_the_near_atoms": 0.57, "largest_shares": {"O97": 0.24, "O156": 0.21, "O114": 0.09, "O147": 0.04}}], "included_correction_for_periodic_images_eV": 0.06}], "passivated_in_HSE06": [{"charge": "0", "net_spin_moment_mu_B": 0, "atoms": [{"atom": "O97", "bonds_angstrom": {"H198": 0.96, "Hf81": 2.094, "Hf78": 2.239}, "bond_angles_degrees": [107.1, 113.4, 127.3], "iao_charge": -0.79, "iao_charge_in_the_clean_stack": -0.79}, {"atom": "H198", "bonds_angstrom": {"O97": 0.96}, "iao_charge": 0.39, "iao_charge_in_the_clean_stack": 0.39}], "distances_across_the_defect_angstrom": {"O97–H198": 0.96}, "largest_move_of_a_host_atom_angstrom": {"within 5 Å": 0.01, "beyond": 0.01}, "included_correction_for_periodic_images_eV": 0.0, "near_atoms_angstrom": {"H198": [0.19, -0.39, 0.2], "O97": [-0.19, 0.39, -0.2], "O156": [-1.54, -1.83, -0.29], "Hf81": [0.83, 1.85, -1.31], "Hf78": [-2.15, -0.19, -1.09], "S34": [-0.13, -1.15, 2.73], "O96": [-1.51, 1.68, -1.94], "O165": [2.48, -1.2, -1.27], "H196": [-0.45, 3.13, 0.79], "O189": [-0.35, 3.26, -0.16], "O111": [-1.54, -0.73, -2.91], "S44": [1.45, 1.59, 2.7], "O163": [0.65, 0.92, -3.29], "O147": [2.64, 1.25, -1.99], "S37": [-1.74, 1.61, 2.71], "O177": [0.83, -1.99, -2.97], "O101": [-3.69, 0.82, 0.09], "Hf68": [1.87, -3.18, -1.4], "O125": [0.39, -3.99, -0.24]}}], "hydrogen's_vibrations_in_r²SCAN": {"charge": "0", "stretches_with_only_that_bond's_atoms_moving_per_cm": [{"bond": "O97–H198", "length_angstrom": 0.965, "with_H": {"harmonic": 3764, "anharmonic_fundamental": 3587}, "with_D": {"harmonic": 2740, "anharmonic_fundamental": 2646}}], "harmonic_modes_of_its_H_with_all_other_atoms_held_per_cm": [512, 720, 3656], "their_zero_point_energy_eV": {"H": 0.303, "D": 0.214}}, "run_times": ["r²SCAN relaxation in our DFT code, 35 runs (198 to 199 atoms): 98 to 1,050 s each on 16 vCPUs (AMD EPYC, Intel Xeon).", "search of the defect's forms with the learned potential PET-MAD, 4 runs (197 to 199 atoms): 131 to 496 s each on 16 vCPUs (AMD EPYC).", "r²SCAN single point with a search for lower states in our DFT code, 3 runs (198 to 199 atoms): 279 to 454 s each on 16 vCPUs (AMD EPYC).", "r²SCAN rough single points on the proposed forms in our DFT code, 9 runs (197 to 199 atoms): 71 to 205 s each on 16 vCPUs (AMD EPYC, Intel Xeon).", "r²SCAN relaxation in our DFT code, 7 runs (197 to 198 atoms): 14 to 58 s each on one H100.", "r²SCAN single point with a search for lower states in our DFT code, 5 runs (197 to 199 atoms): 19 to 27 s each on one H100.", "HSE06 relaxation in our DFT code, 8 runs (198 to 199 atoms): 401 to 5,177 s each on 16 vCPUs (AMD EPYC, AMD EPYC 9755, Intel Xeon).", "HSE06 single point with a search for lower states in our DFT code, 2 runs (198 to 199 atoms): 56 to 58 s each on one H200.", "HSE06 relaxation in our DFT code, 4 runs (197 to 198 atoms): 23 to 43 s each on one H100.", "HSE06 single point with a search for lower states in our DFT code, 4 runs (197 to 198 atoms): 55 to 68 s each on one H100.", "HISS single point with a search for lower states in our DFT code, 5 runs (197 to 198 atoms): 80 to 92 s each on one H100.", "TASK single point with a search for lower states in our DFT code, 3 runs (197 atoms): 17 to 30 s each on one H100.", "TASK single point with a search for lower states in our DFT code (198 atoms): 451 s on 16 vCPUs (AMD EPYC).", "relaxations with a learned potential, and not DFT, 7 runs (198 to 199 atoms): 3 to 17 s each on one shared H100.", "r²SCAN displacements of hydrogen in our DFT code (198 atoms): 884 s on 16 vCPUs (AMD EPYC 9755).", "HSE06 single point with a search for lower states in our DFT code (199 atoms): 1,641 s on 32 vCPUs (AMD EPYC)."]}